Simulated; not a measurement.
{"formula": "La2ZrTiIr2", "space_group": "Ibam", "property": "optical response and colour of a metal", "method": {"name": "r²SCAN", "program": "dft", "known_error": "In our tests on 21 metals, its reflectance near 633 nm missed the measured one by 4 percentage points in the median, but by 19 to 28 in copper, TiN and AuAl₂, and in an earlier test by 38 in VN."}, "notes": ["The spectrum is that of independent particles, without local fields or spin–orbit coupling. The free electrons' damping isn't calculated, but taken as 0.1 eV. The transitions between bands are smeared by 0.1 eV, and their lifetimes, which would smooth peaks and dips, are left out.", "A reflectance is a flat surface's at normal incidence, and the colour is that of its mirror reflection in daylight. They and ε are means over polarisations. The film is free-standing and has that mean ε, and the sunlight is AM1.5G. The sphere is far smaller than the wavelength, and a value for a range is a mean over photon energy.", "r²SCAN misplaces the f levels of La, so the transitions from or to them are unreliable.", "The lowest plasmon is taken as the first energy at which ε₁ rises through zero with an ε₂ under 2, or under 5 if that zero is sharp. The strongest peak of energy loss can lie far higher. Over 8 eV ε₁ often grazes zero, so the plasmon can be many eV wide, and another zero could have counted. Its energy hasn't been tested against measurement."], "structure": {"cell": {"a": 6.488, "b": 13.435, "c": 6.518}, "sites": [["La", "8j", 0.2221, 0.3137, 0], ["Zr", "4a", 0, 0, 0.25], ["Ti", "4b", 0.5, 0, 0.25], ["Ir", "8j", 0.2334, 0.5958, 0]], "relaxed_in": "r²SCAN", "starting_structure": "a calculated one from the Alexandria database"}, "values": {"unscreened_plasma_energy_of_free_electrons_eV": 3.32, "least_unscreened_plasma_energy_over_polarisations_eV": 3.0, "polarisation_of_plasmon_and_onset": "along c", "lowest_plasmon_eV": 12.44, "interband_onset_eV": null, "reflectance_percent": {"450 nm": 46, "550 nm": 45, "633 nm": 49, "650 nm": 50}, "permittivity_at_633_nm": {"ε1": 1.3, "ε2": 16}, "interband_ε2": {"0.5 eV": 74, "0.75 eV": 31, "1 eV": 21, "1.25 eV": 23, "1.5 eV": 23, "2 eV": 15, "3 eV": 16, "5 eV": 11}, "colour_CIELAB": {"L*": 74, "a*": 4, "b*": 0, "C*": 4}, "sunlight_absorbed_by_an_opaque_piece_percent": 46, "daylight_through_a_10_nm_film_percent": 30, "width_of_hyperbolic_range_eV": 0.0, "absorption_of_a_small_sphere_in_water_um2_per_um3": {"400 to 700 nm": 14, "700 to 1350 nm": 6.2}, "mean_interband_ε2_from_800_to_2500_nm": 29}, "ground_state": {"method": "r²SCAN", "program": "dft", "energy_above_hull_meV_per_atom": 22, "magnetic_order": "none"}, "notes_on_the_results": {"notes": ["The free electrons' plasma energy is 3.32 eV (3.4 along a, 3.0 along b and 3.5 along c). The plasmon is given for light polarised along c, where the crystal conducts best. That polarisation's ε₁ first rises through zero at 1.11 eV, but with an ε₂ of 20 that is too damped to count as a plasmon. The lowest zero that is sharp, or has little loss, is the plasmon at 12.44 eV.", "For light polarised along c, the ε₂ of the transitions between bands is already over 1 at 0.3 eV, the lowest energy that is looked at, so no onset is given. A clear window, in which it stays under 1 just above the plasmon, is looked for only where the plasmon lies under 5 eV.", "At 633 nm, by axis, ε is 4.8 + 16i along a, −4.7 + 16i along b and 3.8 + 15i along c. Depending on the polarisation, it reflects 46% along a, 56% along b and 45% along c, a contrast of 11 points.", "The absorption of a small sphere of it in water has no strong, clear peak between 0.5 and 5 eV, but rises to 49 μm² per μm³ by 5 eV. The sphere's plasmon needs ε₁ near −3.5 and a small ε₂.", "From 1.06 eV to 2.23 eV, ε₁ is negative for one polarisation and positive for another, and that is the widest of several such stretches. But to count as hyperbolic it has to be larger in size than ε₂ in both, and no such range is 0.05 eV wide. Within that stretch it comes nearest at 1.96 eV, where ε is 4.8 + 16i along a, −4.7 + 16i along b and 3.9 + 15i along c."]}, "run_times": {"this_property": ["r²SCAN single point with independent-particle optics (12 atoms, 200 k-points, 100-point k-mesh for the optics, 250 bands, k·p interpolation between the k-points): 5.9 min on 4 vCPUs (Intel Xeon)."]}}